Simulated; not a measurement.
{"formula": "RbNa2GeF8", "space_group": "P2/m", "property": "refractive index and optical absorption", "method": {"name": "r²SCAN by independent particles, moved to HSE06's gap, without excitons, local fields, phonons or spin–orbit coupling", "program": "dft", "known_error": "We have no test on magnets, and in our tests on 54 other crystals with direct gaps over 1.2 eV, it missed the refractive index measured below the gap by 3% on average."}, "notes": ["In a magnet one shift for all transitions is crude, and those within an ion's own shell, which colour many such crystals, are missing.", "The onsets share the error of HSE06's gap. We have no test on such magnets, and in our tests on 44 magnetic insulators of 3d metals HSE06 missed the measured gap by 0.7 eV on average.", "The remaining notes are on the crystal's structure and ground state.", "Where the moments lie on non-metals, the gap in r²SCAN can be far narrower than a hybrid functional's.", "r²SCAN can choose the wrong magnetic order, or give one to a crystal that really has none."], "caution": "Some of these results are doubtful; see the notes after them.", "structure": {"cell": {"a": 4.835, "b": 7.569, "c": 4.95, "beta": 90.86}, "sites": [["Rb", "1a", 0, 0, 0], ["Na", "2l", 0.5, 0.2873, 0.5], ["Ge", "1b", 0, 0.5, 0], ["F", "2m", 0.2996, 0, 0.4866], ["F", "2n", 0.239, 0.5, 0.2845], ["F", "4o", 0.2015, 0.3293, 0.8416]], "relaxed_in": "r²SCAN", "starting_structure": "a calculated one from the Alexandria database"}, "values": {"refractive_index_at_long_wavelengths": 1.39, "electronic_permittivity": 1.93, "refractive_index_at_589_nm": 1.4, "refractive_index_at_589_nm_by_polarisation": {"at 3° from c": 1.35, "along b": 1.35, "nearly perpendicular to the bc plane": 1.5}, "birefringence_at_long_wavelengths": 0.128, "birefringence_at_589_nm": 0.15, "abbe_number": 41, "onset_of_direct_absorption_at_1_per_μm_eV": 4.52, "onset_above_band_gap_eV": 0.16, "onset_of_direct_absorption_at_10_per_μm_eV": 4.84, "direct_absorption_at_589_nm_per_μm": 0, "efficiency_of_an_ideal_solar_cell_0.5_μm_thick_by_direct_absorption_percent": 0.0}, "ground_state": {"method": "r²SCAN", "program": "dft", "energy_above_hull_meV_per_atom": 32, "magnetic_order": "antiferromagnetic"}, "notes_on_the_results": {"notes": ["Every transition is moved up by 1.98 eV, which makes the least direct gap 4.39 eV, as in HSE06. The band gap in HSE06 is 4.36 eV, and without phonons nothing is absorbed between the two.", "The transition across r²SCAN's least direct gap is forbidden or nearly so: its Kane energy 2|p|²/m is under 0.01 eV. No transition at that point up to 3.0 eV higher has a mean Kane energy of 1 eV.", "Some polarisation reaches 1 per μm at 4.49 eV, but from 6.46 to 9.33 eV none does, and only at 9.62 eV do they all. The first polarisation lies nearly perpendicular to the ab plane and the last along b, 90° apart. In between, the strongest absorption falls back to 0.00 per μm, at 6.80 eV.", "Up to 11 eV, the mean ε₂, smoothed by 0.1 eV, has peaks of 1.2 at 4.9 eV and 2.6 at 5.9 eV.", "A weaker band lies below the main absorption, and the onset at 1 per μm may be either's.", "The remaining notes are on the crystal's structure and ground state.", "The crystal's relaxation began in space group P-1 with 12 atoms in the primitive cell, and ended within 0.03 Å of the higher symmetry of space group P2/m.", "Started from a learned potential's guess instead, DFT relaxes the crystal into another form, with space group P-1 and 14.02 Å³ per atom, which is 9 meV per atom lower, and which the energy above the hull doesn't count."]}, "run_times": {"this_property": ["HSE06 single point with band energies (24 atoms, 3×3×3 k-mesh, bands at 9 k-points, spin-polarised): 72 s on 16 vCPUs (Intel Xeon).", "r²SCAN single point with independent-particle optics (24 atoms, 108 k-points, 173 bands, k·p interpolation between the k-points, spin-polarised): 96 s on 16 vCPUs (Intel Xeon).", "r²SCAN single point with independent-particle optics (24 atoms, 108 k-points, 1 k-point for the optics, 35 empty bands, spin-polarised): 35 s on 16 vCPUs (Intel Xeon).", "Together these used 54 vCPU-minutes."]}}